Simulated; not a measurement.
{"formula": "InTiF5", "space_group": "Immm", "property": "phonon spectrum", "method": {"name": "harmonic phonons by finite displacements in r²SCAN+U", "program": "Our DFT code for the forces and phonopy 4.13 for the dynamical matrices, with our own scripts for the force constants, their interpolation and the sums", "known_error": "In our tests of r²SCAN, 11 of 136 crystals with a measured structure had an imaginary mode, and in 7 crystals whose lowest mode was at 20i to 73i cm⁻¹, VASP's lay within 9 cm⁻¹ of it. Those tests had phonopy's usual interpolation, and not this one, which hasn't been tested against measurement. It's least sure for the softest sound waves, which it can make too stiff or too soft, above all in layers, chains or molecules."}, "notes": ["The force constants are from frozen waves at 12 distinct wavevectors, on a superlattice that is at least 15 Å across.", "The LO–TO splitting is from Born charges and ε∞ found by perturbation theory in our DFT code with r²SCAN+U.", "The optical frequencies at Γ are without the shift of the longitudinal modes.", "The zone's boundary is listed only where a wave doubles the cell.", "A negative frequency is an imaginary one.", "Wavevectors q are in the reciprocal axes of the conventional cell.", "The remaining notes are on the crystal's structure and ground state.", "In our tests on five chlorides and bromides, the gap in r²SCAN with a U was up to 1.5 eV too narrow. We have tested no fluoride, whose gap may be several eV too narrow."], "caution": "Some of these results are doubtful; see the notes after them.", "values": {"has_imaginary_modes": true, "most_imaginary_frequency_cm-1": -66, "most_imaginary_at": "q = (1/2, 0, 1/2)", "highest_frequency_cm-1": 734, "optical_frequencies_at_gamma_cm-1": [-17, 26, 38, 52, 60, 124, 151, 161, 167, 184, 276, 278, 279, 443, 479, 541, 590, 597], "highest_longitudinal_frequency_at_gamma_cm-1": 734, "frequencies_at_zone_boundary_cm-1": {"q = (1/2, 0, 1/2)": [-66, -31, -12, 37, 52, 75, 83, 95, 103, 182, 235, 243, 262, 270, 271, 432, 449, 479, 562, 619, 639], "q = (0, 0, 1)": [-42, -34, -26, 16, 23, 40, 41, 62, 122, 157, 160, 172, 183, 270, 286, 291, 442, 526, 547, 601, 610], "q = (0, 1/2, 1/2)": [-29, 23, 25, 51, 57, 66, 76, 86, 139, 154, 158, 168, 171, 272, 280, 289, 443, 463, 584, 596, 710], "q = (1/2, 1/2, 0)": [-25, -7, 32, 34, 50, 67, 70, 71, 76, 147, 233, 239, 269, 273, 275, 428, 470, 501, 534, 582, 640]}, "dispersion_cm-1": {"(ζ, 0, 0)": {"ζ = 0": [-17, 0, 0, 0, 37, 41, 52, 60, 151, 161, 167, 184, 273, 276, 278, 279, 479, 541, 542, 590, 597], "ζ = 1/4*": [-16, -11, 29, 41, 50, 55, 75, 105, 107, 161, 207, 214, 274, 274, 276, 337, 464, 522, 547, 584, 634], "ζ = 1/2": [-66, -25, -10, 32, 36, 72, 76, 82, 101, 182, 235, 239, 262, 271, 272, 432, 451, 502, 562, 582, 640], "ζ = 3/4*": [-33, 11, 35, 37, 40, 52, 89, 93, 105, 142, 214, 217, 269, 276, 284, 315, 463, 503, 555, 597, 631], "ζ = 1": [-42, -34, -26, 16, 23, 40, 41, 62, 122, 157, 160, 172, 183, 270, 286, 291, 442, 526, 547, 601, 610]}, "(0, ζ, 0)": {"ζ = 0": [-17, 0, 0, 0, 26, 38, 60, 108, 124, 151, 161, 167, 184, 276, 278, 279, 443, 479, 590, 597, 690], "ζ = 1/4*": [-25, 6, 13, 28, 35, 50, 58, 100, 128, 152, 161, 169, 177, 273, 279, 283, 443, 479, 593, 599, 684], "ζ = 1/2": [-36, 9, 9, 27, 53, 56, 64, 79, 139, 154, 161, 167, 171, 270, 281, 287, 443, 478, 599, 600, 661], "ζ = 3/4*": [-40, -22, 13, 24, 37, 46, 57, 65, 130, 156, 161, 172, 176, 269, 285, 290, 443, 490, 598, 607, 608], "ζ = 1": [-42, -34, -26, 16, 23, 40, 41, 62, 122, 157, 160, 172, 183, 270, 286, 291, 442, 526, 547, 601, 610]}, "(0, 0, ζ)": {"ζ = 0": [-17, 0, 0, 0, 26, 38, 52, 122, 124, 151, 161, 167, 184, 276, 278, 279, 443, 479, 541, 597, 734], "ζ = 1/4*": [-20, -6, 7, 29, 39, 42, 51, 113, 123, 152, 161, 168, 183, 274, 281, 282, 443, 480, 542, 597, 726], "ζ = 1/2": [-24, -18, 10, 26, 47, 53, 56, 89, 122, 154, 160, 170, 183, 271, 284, 287, 443, 485, 544, 594, 699], "ζ = 3/4*": [-29, -26, 13, 23, 31, 43, 57, 60, 122, 156, 160, 172, 183, 270, 285, 291, 443, 506, 546, 592, 652], "ζ = 1": [-42, -34, -26, 16, 23, 40, 41, 62, 122, 157, 160, 172, 183, 270, 286, 291, 442, 526, 547, 601, 610]}}, "density_of_states": {"bin_width_cm-1": 40, "percent_of_modes": [9, 16, 8, 6, 4, 7, 12, 4, 0, 1, 1, 6, 3, 3, 3, 5, 3, 1, 0], "percent_imaginary": 8.1}, "mean_frequency_cm-1": null, "zero_point_energy_meV_per_atom": null, "vibrational_entropy_J_per_K_mol_atoms": null, "isochoric_heat_capacity_J_per_K_mol_atoms": null}, "structure": {"cell": {"a": 3.913, "b": 7.67, "c": 8.95}, "sites": [["In", "2a", 0, 0, 0], ["Ti", "2c", 0.5, 0.5, 0], ["F", "2d", 0.5, 0, 0.5], ["F", "4h", 0, 0.2421, 0.5], ["F", "4i", 0, 0, 0.2949]], "relaxed_in": "r²SCAN+U (U = 1.4 eV on Ti)", "starting_structure": "a calculated one from the Alexandria database"}, "ground_state": {"method": "r²SCAN+U", "program": "our DFT code", "energy_above_hull_meV_per_atom": 85, "magnetic_order": "none"}, "notes_on_the_results": {"notes": ["For the interpolation, each force constant, apart from the dipoles' part, which is summed by Ewald's method, is shared among its pair's periodic images, with weights that fall as the seventh power of their distance, and the shares are then adjusted to meet Born and Huang's conditions of rotational invariance and zero stress. That leaves the modes at the superlattice's own wavevectors as they were calculated.", "There are imaginary modes at 12 of the 12 wavevectors that were calculated. The lowest calculated mode is 66i cm⁻¹ at q = (1/2, 0, 1/2). It has 100% of its kinetic energy on F. F moves furthest. So the crystal would distort at 0 K, unless zero-point motion prevents it. Heat can make such a structure stable, which harmonic phonons can't show.", "The sums over the modes don't count as values, since they need every mode to be real. With every imaginary mode, which is 8.1% of all, taken as a real one of the same size, the sums over the zone give a mean frequency of 237 cm⁻¹, a zero-point energy of 44.0 meV per atom, and at 298 K an entropy of 36.5 and a heat capacity of 21.4 J/(K·mol of atoms). The lowest gap in the spectrum runs from 432 to 442 cm⁻¹.", "The dispersion's lines are in the reciprocal axes of the conventional cell, and run from Γ up to the wave that doubles the primitive cell. A point with * is interpolated, which is least sure for the lowest branches, and can make a real mode imaginary, or an imaginary one real. At ζ = 0 the longitudinal modes have their shift for that direction.", "The remaining notes are on the crystal's structure and ground state.", "The crystal's relaxation began in space group Imm2 with 7 atoms in the primitive cell, and ended within 0.03 Å of the higher symmetry of space group Immm."]}, "run_times": {"this_property": ["Our DFT code, r²SCAN+U single point, 11 runs (7 atoms, 192 k-points): 12 to 23 s each on 4 vCPUs (AMD EPYC), summing to 3.5 min.", "Our DFT code, r²SCAN+U single point, 69 runs: from 7 s (14 atoms, 96 k-points) to 33 s (28 atoms, 48 k-points) on 16 vCPUs, summing to 20 min.", "Our DFT code, r²SCAN+U DFPT permittivity and Born charges with their ground state (7 atoms, 135 k-points, further k-points of its own for the field's response): 15 s on 16 vCPUs (AMD EPYC).", "phonopy, phonon spectrum and thermal properties from given force constants (7 atoms): 3 s on 4 vCPUs (Intel Xeon).", "phonopy, phonon spectrum and thermal properties from given force constants (7 atoms): 11 s on 1 vCPU (Intel Xeon).", "phonopy, phonon density of states from given force constants (7 atoms): 4 s on 1 vCPU (Intel Xeon).", "phonopy, phonon dispersion from given force constants (7 atoms): 1 s on 1 vCPU (Intel Xeon).", "Together these used 5.7 vCPU-hours."]}}